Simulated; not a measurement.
{"formula": "Ce4AmO10", "space_group": "I4/mmm", "property": "band gap", "method": {"name": "HSE06, without phonons or spin–orbit coupling", "program": "our DFT code", "known_error": "We have no test on such magnets, and in our tests on four magnetic dioxides of actinides HSE06 missed the measured gap by 0.3 eV on average."}, "notes": ["The least direct gap is taken within one spin.", "With americium this gap may depend on the code: in our one test, of its diiodide, VASP's was 0.4 eV narrower than our DFT code's.", "HSE06 with spin–orbit coupling isn't set up here for magnets.", "Spin–orbit coupling, which is left out, splits a partly filled f shell, and may change this gap markedly.", "Coordinates of k are in the reciprocal axes of the conventional cell.", "The remaining notes are on the crystal's structure and ground state.", "Nearly all the compounds of Am from which the hull is built are copies of like elements' compounds, so a missing competing phase is likelier than usual.", "r²SCAN leaves the 4f electron of trivalent Ce at the Fermi level, which can make an insulator a metal. A partly filled 4f shell has several states in r²SCAN, and a calculation can end in one that is up to 0.1 eV per atom above the lowest.", "A partly filled 5f shell has several states in r²SCAN, and a calculation can end in one that is up to 0.1 eV per atom above the lowest, with another gap and another ranking of the magnetic orders. In our tests against measurement, r²SCAN bound trivalent americium too weakly, by about 0.8 eV for each Am atom, and tetravalent by 0.4. So it can make americium divalent where it really isn't.", "The ground state's moments on americium are the spins alone, without the orbital moments that spin–orbit coupling brings. In trivalent americium, the usual kind, the orbital moment cancels the spin, so americium may really have no moment.", "r²SCAN can give a metal moments that are too large, or that the real one lacks, and can choose the wrong order."], "caution": "Some of these results are doubtful; see the notes after them.", "structure": {"cell": {"a": 3.832, "c": 27.196}, "sites": [["Ce", "4e", 0, 0, 0.1999], ["Ce", "4e", 0, 0, 0.4002], ["Am", "2a", 0, 0, 0], ["O", "4d", 0, 0.5, 0.25], ["O", "8g", 0, 0.5, 0.0495], ["O", "8g", 0, 0.5, 0.1498]], "relaxed_in": "r²SCAN", "starting_structure": "a guess, made by putting other elements into another crystal's structure, with its cell estimated from like compounds, by learned potentials and a fit to DFT's volumes"}, "values": {"band_gap_eV": 1.65, "gap_type": "indirect", "valence_top_at": "zone-boundary point k = (0, 0, 1)", "conduction_bottom_at": "zone-boundary point k = (0.5, 0.5, 0)", "least_direct_gap_eV": 2.26, "least_direct_gap_at": "zone-boundary point k = (0, 0, 1)", "band_gap_with_spin_orbit_eV": null}, "ground_state": {"method": "r²SCAN", "program": "our DFT code", "energy_above_hull_meV_per_atom": 8, "band_gap_eV": 0.0, "band_gap_with_spin_orbit_eV": 0.0, "magnetic_order": "ferromagnetic", "kind_of_order_is_decided_in_this_method": false}, "notes_on_the_results": {"notes": ["Both edges belong to the majority spin.", "HSE06's state is the lower of two that were found with the d or f orbitals filled differently, by 25 meV per atom.", "The structure was relaxed as a metal's, since r²SCAN leaves it no gap.", "The remaining notes are on the crystal's structure and ground state.", "The magnetic order is undecided, since the lowest states are too close to rank with confidence.", "The ground state's Fermi level lies about 0.5 eV below a gap of about 0.4 eV, with 1 hole between them for every 15 atoms. r²SCAN puts the filled 5f levels of americium too high and the empty ones too low, which can close a gap, and then makes its magnetic order unreliable. Such salts are usually insulators, so the real crystal may well have a gap.", "Spin–orbit coupling takes the ground state's density of states at the Fermi level from 0.10 to 0.13 per eV per atom."]}, "run_times": {"this_property": ["Our DFT code, HSE06 single point with band energies, 2 runs (15 atoms, 81 k-points, bands at 5 k-points, spin-polarised): 5.0 to 7.0 min each on 16 vCPUs (Intel Xeon).", "Our DFT code, PBEsol+U single point, 6 runs (15 atoms, 25 k-points, spin-polarised): 20 to 54 s each on 4 vCPUs (Intel Xeon), summing to 3.5 min.", "Our DFT code, PBEsol+U search for the lowest filling of the orbitals (15 atoms, 25 k-points, spin-polarised, light settings): 5.4 min on 4 vCPUs (Intel Xeon).", "Together these used 3.8 vCPU-hours."]}}